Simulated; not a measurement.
{"formula": "Na2YScO4", "space_group": "P2/m", "property": "Bader charges", "method": {"name": "r²SCAN, with Bader's analysis of the density", "program": "our DFT code", "known_error": "In our tests on over 100 crystals, our DFT code's and VASP's mean charges of an element differed by 0.01 e in the median, and by about 0.3 e at most, in perchlorates, where our DFT code's match a calculation with all the electrons."}, "notes": ["A Bader charge is not an oxidation state: in a salt it's usually smaller, and in an alloy it also counts how the atoms share the space.", "Our own script averages the atoms' charges, and gives any maximum of the density on a bond between two like atoms of a non-metal or metalloid to those atoms.", "The remaining notes are on the crystal's structure and ground state.", "The gap in r²SCAN is typically 20 to 30% too narrow, by our tests."], "structure": {"cell": {"a": 5.686, "b": 3.283, "c": 5.769, "beta": 109.2}, "sites": [["Na", "1a", 0, 0, 0], ["Na", "1e", 0.5, 0.5, 0], ["Y", "1f", 0, 0.5, 0.5], ["Sc", "1g", 0.5, 0, 0.5], ["O", "2m", 0.2513, 0, 0.7101], ["O", "2n", 0.2762, 0.5, 0.293]], "relaxed_in": "r²SCAN", "starting_structure": "a calculated one from the Alexandria database"}, "values": {"mean_charges_e": {"Na": 0.86, "Y": 2.14, "Sc": 2.06, "O": -1.48}, "mean_basin_volumes_Å3": {"Na": 8.2, "Y": 12.1, "Sc": 8.7, "O": 16.1}}, "ground_state": {"method": "r²SCAN", "program": "our DFT code", "energy_above_hull_meV_per_atom": 30, "magnetic_order": "none"}, "run_times": {"this_property": ["Our DFT code, r²SCAN single point with Bader charges (8 atoms, 384 k-points): 27 s on 4 vCPUs (Intel Xeon)."]}}